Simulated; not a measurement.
{"formula": "KNa2YSi6O15", "space_group": "Imma", "property": "band gap under pressure", "method": {"name": "r²SCAN, from cells of slightly less and more volume with the shape and atoms relaxed, at 0 K", "program": "dft", "known_error": "In our tests of r²SCAN on nine mostly stiff crystals without moments, the gap's dE/d ln V was on average 1.0 eV from the measured one and its dE/dP 7 meV per GPa, though a soft crystal's error per GPa can be many times that."}, "notes": ["The remaining notes are on the crystal's structure and ground state.", "The gap in r²SCAN is typically 20 to 30% too narrow, by our tests."], "structure": {"cell": {"a": 8.567, "b": 14.973, "c": 10.611}, "sites": [["K", "4e", 0, 0.25, 0.1803], ["Na", "8g", 0.25, 0.508, 0.25], ["Y", "4a", 0, 0, 0], ["Si", "8h", 0, 0.15, 0.7154], ["Si", "16j", 0.1722, 0.1456, 0.4686], ["O", "4e", 0, 0.25, 0.7749], ["O", "8h", 0, 0.0724, 0.8163], ["O", "8h", 0, 0.1202, 0.408], ["O", "8i", 0.2043, 0.25, 0.429], ["O", "16j", 0.1526, 0.1391, 0.6218], ["O", "16j", 0.1906, 0.0862, 0.0847]], "relaxed_in": "r²SCAN", "starting_structure": "a calculated one from the Materials Project"}, "values": {"gap_slope_with_pressure_meV_per_GPa": 72.3, "gap_slope_with_log_volume_eV": -4.67, "least_direct_gap_slope_with_log_volume_eV": -4.72, "hydrostatic_bulk_modulus_GPa": 64.7}, "ground_state": {"method": "r²SCAN", "program": "dft", "energy_above_hull_meV_per_atom": 0, "band_gap_eV": 5.6, "magnetic_order": "none"}, "notes_on_the_results": {"notes": ["With 2% less and more volume (steps of 0.02 in ln V), and the shape and atoms relaxed, the pressure changes by +1.33 and −1.25 GPa, which is a bulk modulus of 64.7 GPa. Each 1% of volume changes a by 0.24%, b by 0.21% and c by 0.55%.", "The r²SCAN gap changes by +94 meV when squeezed and by −93 meV when stretched, so dE/d ln V is −4.67 eV and dE/dP is 72.3 meV per GPa.", "The least direct gap changes by +93 meV when squeezed and by −95 meV when stretched, so its dE/d ln V is −4.72 eV and its dE/dP is 72.9 meV per GPa."]}, "run_times": {"this_property": ["r²SCAN relaxation in a fixed cell, 6 runs (50 atoms, 72 k-points): from 24 s (3 steps) to 73 s (6 steps) on 16 vCPUs, summing to 4.6 min.", "r²SCAN single point with band energies, 3 runs (50 atoms, 16 k-points, bands at 25 k-points): 13 to 15 s each on 16 vCPUs, summing to 43 s.", "Together these used 85 vCPU-minutes."]}}